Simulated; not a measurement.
{"formula": "Sc2WMoC3", "space_group": "Cm", "property": "optical response and colour of a metal", "method": {"name": "r²SCAN", "program": "dft", "known_error": "In our tests on 21 metals, its reflectance near 633 nm missed the measured one by 4 percentage points in the median, but by 19 to 28 in copper, TiN and AuAl₂, and in an earlier test by 38 in VN."}, "notes": ["The spectrum is that of independent particles, without local fields or spin–orbit coupling. The free electrons' damping isn't calculated, but taken as 0.1 eV. The transitions between bands are smeared by 0.1 eV, and their lifetimes, which would smooth peaks and dips, are left out.", "A reflectance is a flat surface's at normal incidence, and the colour is that of its mirror reflection in daylight. They and ε are means over polarisations. The film is free-standing and has that mean ε, and the sunlight is AM1.5G. The sphere is far smaller than the wavelength, and a value for a range is a mean over photon energy. The dip is the lowest clear local minimum from 390 to 750 nm, and its place is only rough.", "The lowest plasmon is taken as the first energy at which ε₁ rises through zero with an ε₂ under 2, or under 5 if that zero is sharp. The strongest peak of energy loss can lie far higher. Over 8 eV ε₁ often grazes zero, so the plasmon can be many eV wide, and another zero could have counted. Its energy hasn't been tested against measurement."], "structure": {"cell": {"a": 10.96, "b": 3.192, "c": 5.464, "beta": 108.07}, "sites": [["Sc", "2a", 0, 0, 0], ["Sc", "2a", 0.2322, 0, 0.6871], ["W", "2a", 0.4665, 0, 0.5065], ["Mo", "2a", 0.7648, 0, 0.1743], ["C", "2a", 0.3705, 0, 0.0991], ["C", "2a", 0.6159, 0, 0.8395], ["C", "2a", 0.8639, 0, 0.5858]], "relaxed_in": "r²SCAN", "starting_structure": "a calculated one from the Open Quantum Materials Database"}, "values": {"unscreened_plasma_energy_of_free_electrons_eV": 3.44, "least_unscreened_plasma_energy_over_polarisations_eV": 2.43, "polarisation_of_plasmon_and_onset": "in the direction in which the crystal conducts best", "lowest_plasmon_eV": 20.91, "interband_onset_eV": null, "reflectance_percent": {"450 nm": 38, "550 nm": 46, "633 nm": 48, "650 nm": 49}, "permittivity_at_633_nm": {"ε1": 1.1, "ε2": 15}, "dip_in_reflectance": {"wavelength_nm": 440, "reflectance_percent": 38}, "interband_ε2": {"0.5 eV": 42, "0.75 eV": 45, "1 eV": 36, "1.25 eV": 25, "1.5 eV": 21, "2 eV": 14, "3 eV": 12, "5 eV": 9.4}, "colour_CIELAB": {"L*": 73, "a*": -1, "b*": 7, "C*": 7}, "sunlight_absorbed_by_an_opaque_piece_percent": 48, "daylight_through_a_10_nm_film_percent": 32, "width_of_hyperbolic_range_eV": 0.0, "absorption_of_a_small_sphere_in_water_um2_per_um3": {"400 to 700 nm": 16, "700 to 1350 nm": 5.9}, "mean_interband_ε2_from_800_to_2500_nm": 34}, "ground_state": {"method": "r²SCAN", "program": "dft", "energy_above_hull_meV_per_atom": 0, "magnetic_order": "none"}, "notes_on_the_results": {"notes": ["The free electrons' plasma energy is 3.44 eV (4.2 at 51° from a, 3.5 along b and 2.4 at 33° from c). The plasmon is given for light polarised in the direction in which the crystal conducts best. That polarisation's ε₁ first rises through zero at 0.51 eV, but with an ε₂ of 68 that is too damped to count as a plasmon. The lowest zero that is sharp, or has little loss, is the plasmon at 20.91 eV.", "Up to 8 eV, the mean ε₂ of the transitions between bands has local peaks of 45 at 0.7 eV and 13 at 3.3 eV. For light polarised in the direction in which the crystal conducts best, the ε₂ of the transitions between bands is already over 1 at 0.3 eV, the lowest energy that is looked at, so no onset is given. A clear window, in which it stays under 1 just above the plasmon, is looked for only where the plasmon lies under 5 eV.", "At 633 nm, by axis, ε is −3.5 + 19i at 51° from a, 0.66 + 13i at 33° from c and 6.2 + 13i along b. Depending on the polarisation, the reflectance runs from 42 to 56%, a contrast of 15 points by the unrounded values.", "The absorption of a small sphere of it in water has no strong, clear peak between 0.5 and 5 eV, but rises to 47 μm² per μm³ by 5 eV. The sphere's plasmon needs ε₁ near −3.5 and a small ε₂.", "From 4.81 eV to 7.27 eV, ε₁ is negative for one polarisation and positive for another, and that is the widest of several such stretches. But to count as hyperbolic it has to be larger in size than ε₂ in both, and no such range is 0.05 eV wide. Within that stretch it comes nearest at 5.84 eV, where ε is −2.2 + 8.7i along b and 2.5 + 9.5i at 26° from c."]}, "run_times": {"this_property": ["r²SCAN single point with independent-particle optics (7 atoms, 640 k-points, 50 empty bands): 27 min on 4 vCPUs (AMD EPYC)."]}}